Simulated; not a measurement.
{"formula": "Cd(NO3)(OH)·H2O", "space_group": "Pbca", "property": "refractive index and optical absorption", "method": {"name": "r²SCAN+rVV10 by independent particles, moved to HSE06's gap, without excitons, local fields, phonons or spin–orbit coupling", "program": "dft", "known_error": "In our tests on 54 crystals with direct gaps over 1.2 eV, it missed the refractive index measured below the gap by 3% on average, while Abbe numbers were about a quarter too high, and absorption near the edge was often only half the measured."}, "notes": ["Local fields would lower the index and the absorption most for light polarised perpendicular to its layers. In our tests on four layered semiconductors, that index less the one within the layers was 0.2 to 0.6 too high, so a large birefringence may be half the real one, and a small one many times too small or of the wrong sign.", "The nitrate ion also absorbs light near 4.1 eV, by an excitation within the ion, which a band gap leaves out (in water at 303 nm: Holliman et al., 2017, Sci. Rep. 7, 11105).", "The remaining notes are on the crystal's structure and ground state.", "The gap in r²SCAN+rVV10 is typically 20 to 30% too narrow, by our tests."], "caution": "The crystal's structure or ground state is in some doubt; see the notes after the results.", "values": {"refractive_index_at_long_wavelengths": 1.65, "electronic_permittivity": 2.71, "refractive_index_at_589_nm": 1.67, "refractive_index_at_589_nm_by_polarisation": {"along a": 1.55, "along b": 1.69, "along c": 1.76}, "birefringence_at_long_wavelengths": 0.19, "birefringence_at_589_nm": 0.204, "abbe_number": 45, "onset_of_direct_absorption_at_1_per_μm_eV": 5.46, "onset_above_band_gap_eV": 0.26, "onset_of_direct_absorption_at_10_per_μm_eV": 6.37, "direct_absorption_at_589_nm_per_μm": 0, "efficiency_of_an_ideal_solar_cell_0.5_μm_thick_by_direct_absorption_percent": 0.0}, "structure": {"cell": {"a": 6.786, "b": 13.317, "c": 8.894}, "sites": [["Cd", "8c", 0.2198, 0.2247, 0.0149], ["N", "8c", 0.176, 0.0839, 0.2627], ["H", "8c", -0.0205, 0.6068, 0.9429], ["H", "8c", 0.0313, 0.6633, 0.7379], ["H", "8c", 0.0714, 0.5845, 0.6077], ["O", "8c", 0.0116, 0.6737, 0.9084], ["O", "8c", 0.0433, 0.6555, 0.6237], ["O", "8c", 0.1443, 0.0545, 0.1304], ["O", "8c", 0.1388, 0.0315, 0.3726], ["O", "8c", 0.2497, 0.1715, 0.2783]], "relaxed_in": "r²SCAN+rVV10", "starting_structure": "a calculated one from the Materials Project"}, "ground_state": {"method": "r²SCAN+rVV10", "program": "dft", "energy_above_hull_meV_per_atom": 0, "magnetic_order": "none"}, "notes_on_the_results": {"notes": ["Every transition is moved up by 1.40 eV, which makes the least direct gap 5.21 eV, as in HSE06. That is also its band gap.", "The transition across r²SCAN+rVV10's least direct gap, at Γ, is forbidden or nearly so: its Kane energy 2|p|²/m is under 0.01 eV. The first transition at that point whose mean Kane energy is 1 eV or more lies 1.45 eV higher.", "Some polarisation reaches 1 per μm at 5.41 eV, and at 5.52 eV all of them do, a spread of 0.12 eV. By axis, it is first reached at 5.52 eV along a, 5.41 eV along b and 5.45 eV along c.", "Up to 12 eV, the mean ε₂, smoothed by 0.1 eV, has peaks of 5.1 at 7.2 eV, 1.3 at 8.9 eV and 1.7 at 11.2 eV.", "The onsets share the error of HSE06's gap. In our tests on crystals other than halides to which it gave 4 to 6 eV, HSE06 missed 14 measured band gaps by 0.4 eV on average, nearly always too narrow, and 28 edges of absorption by as much, either way.", "The remaining notes are on the crystal's structure and ground state.", "The crystal's relaxation moved far from the starting structure."]}, "run_times": {"this_property": ["HSE06 single point with band energies (80 atoms, 8 k-points, bands at 4 k-points): 37 s on 32 vCPUs (AMD EPYC).", "r²SCAN+rVV10 single point with independent-particle optics (80 atoms, 24 k-points, 12-point k-mesh for the optics, 426 bands, k·p interpolation between the k-points): 72 s on 16 vCPUs (AMD EPYC).", "r²SCAN+rVV10 single point with independent-particle optics (80 atoms, 24 k-points, 1 k-point for the optics, 121 empty bands): 53 s on 16 vCPUs (AMD EPYC).", "Together these used 53 vCPU-minutes."]}}